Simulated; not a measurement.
{"formula": "TaNi7P2", "space_group": "I4/mmm", "property": "optical response and colour of a metal", "method": {"name": "r²SCAN", "program": "dft", "known_error": "In our tests on 21 metals, its reflectance near 633 nm missed the measured one by 4 percentage points in the median, but by 19 to 28 in copper, TiN and AuAl₂, and in an earlier test by 38 in VN."}, "notes": ["The spectrum is that of independent particles, without local fields or spin–orbit coupling. The free electrons' damping isn't calculated, but taken as 0.1 eV. The transitions between bands are smeared by 0.1 eV, and their lifetimes, which would smooth peaks and dips, are left out.", "A reflectance is a flat surface's at normal incidence, and the colour is that of its mirror reflection in daylight. They and ε are means over polarisations. The film is free-standing and has that mean ε, and the sunlight is AM1.5G. The sphere is far smaller than the wavelength, and a value for a range is a mean over photon energy. The dip is the lowest clear local minimum from 390 to 750 nm, and its place is only rough.", "The lowest plasmon is taken as the first energy at which ε₁ rises through zero with an ε₂ under 2, or under 5 if that zero is sharp. The strongest peak of energy loss can lie far higher. Over 8 eV ε₁ often grazes zero, so the plasmon can be many eV wide, and another zero could have counted. Its energy hasn't been tested against measurement."], "values": {"unscreened_plasma_energy_of_free_electrons_eV": 3.41, "least_unscreened_plasma_energy_over_polarisations_eV": 2.31, "polarisation_of_plasmon_and_onset": "across c", "lowest_plasmon_eV": 20.03, "interband_onset_eV": null, "reflectance_percent": {"450 nm": 51, "550 nm": 56, "633 nm": 61, "650 nm": 61}, "permittivity_at_633_nm": {"ε1": -4.6, "ε2": 24}, "dip_in_reflectance": {"wavelength_nm": 510, "reflectance_percent": 50}, "interband_ε2": {"0.5 eV": 52, "0.75 eV": 28, "1 eV": 29, "1.25 eV": 30, "1.5 eV": 43, "2 eV": 23, "3 eV": 17, "5 eV": 7.0}, "plasmonic_quality_−ε1/ε2_at_633_nm": 0.19, "colour_CIELAB": {"L*": 80, "a*": 4, "b*": 4, "C*": 6}, "sunlight_absorbed_by_an_opaque_piece_percent": 41, "daylight_through_a_10_nm_film_percent": 22, "width_of_hyperbolic_range_eV": 0.0, "absorption_of_a_small_sphere_in_water_um2_per_um3": {"400 to 700 nm": 13, "700 to 1350 nm": 3.9}, "mean_interband_ε2_from_800_to_2500_nm": 33}, "structure": {"cell": {"a": 3.674, "c": 17.564}, "sites": [["Ta", "2a", 0, 0, 0], ["Ni", "2b", 0, 0, 0.5], ["Ni", "4d", 0, 0.5, 0.25], ["Ni", "8g", 0, 0.5, 0.1029], ["P", "4e", 0, 0, 0.3227]], "relaxed_in": "r²SCAN", "starting_structure": "a calculated one from the Alexandria database"}, "ground_state": {"method": "r²SCAN", "program": "dft", "energy_above_hull_meV_per_atom": 33, "magnetic_order": "none"}, "notes_on_the_results": {"notes": ["The free electrons' plasma energy is 3.41 eV (3.8 across c and 2.3 along c). The plasmon is given for light polarised across c, where the crystal conducts best. That polarisation's ε₁ first rises through zero at 1.09 eV, but with an ε₂ of 27 that is too damped to count as a plasmon. The lowest zero that is sharp, or has little loss, is the plasmon at 20.03 eV.", "Up to 8 eV, the mean ε₂ of the transitions between bands has a local peak of 43 at 1.6 eV. For light polarised across c, the ε₂ of the transitions between bands is already over 1 at 0.3 eV, the lowest energy that is looked at, so no onset is given. A clear window, in which it stays under 1 just above the plasmon, is looked for only where the plasmon lies under 5 eV.", "At 633 nm, by axis, ε is 0.69 + 24i across c and −15 + 26i along c. Depending on the polarisation, it reflects 56% across c and 70% along c, a contrast of 14 points.", "The absorption of a small sphere of it in water has no strong, clear peak between 0.5 and 5 eV, but rises to 73 μm² per μm³ by 5 eV. The sphere's plasmon needs ε₁ near −3.5 and a small ε₂.", "From 0.35 eV to 1.09 eV, ε₁ is negative for one polarisation and positive for another, and that is the widest of several such stretches. But to count as hyperbolic it has to be larger in size than ε₂ in both, and no such range is 0.05 eV wide. Within that stretch it comes nearest at 0.62 eV, where ε is −42 + 43i across c and 27 + 28i along c."]}, "run_times": {"this_property": ["r²SCAN single point with independent-particle optics (10 atoms, 576 k-points, 155 bands, k·p interpolation between the k-points): 98 s on 4 vCPUs (AMD EPYC)."]}}